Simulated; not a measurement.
{"formula": "AgCu2AsS4", "space_group": "I-42m", "property": "core-level shift in X-ray photoemission", "of": {"line": "Cu 2p", "reference": "copper, in space group 225"}, "method": {"name": "r²SCAN without spin–orbit coupling, with a core electron taken out of one atom in a supercell of 64 atoms, and the valence electrons relaxed (ΔSCF). Our own script subtracts the reference crystal's result", "program": "VASP 6.6.1, with our DFT code and pydefect 0.10.1 for a charged supercell's images", "known_error": "In our tests on 31 lines of mostly covalent crystals with a gap and no oxygen or halogen, it missed the measured shifts by 0.3 eV on average, usually too high, and by about 0.9 in diamond, AlN and ZnS, while in ionic oxides most shifts were about 1 eV too high."}, "notes": ["The hole leaves the supercell charged. The screening part includes a correction of +0.16 eV for its periodic images, with the electrons' permittivity of 11.5 to 13.2 that our DFT code gives in r²SCAN.", "Counted from the valence band's top, as the known error's measurements of such crystals are too, a shift tells as much of that top as of the atom's charge. Counted from the Fermi level, as most spectra are, the line would lie higher by up to that top's real distance from the conduction band. The top is r²SCAN's, whose error differs between kinds of state, so a small shift between two crystals with unlike tops may be the functional's.", "A positive shift is a higher binding energy than the reference's. The initial-state part is from the level's depth in the ground state, and the screening part is positive where the hole is screened less well than in the reference. Satellites, vibrations and surfaces are left out.", "The level's depth is from the crystal's own cell, and the screening part from two runs of the supercell with the same settings, with the hole and without. There the hole's atom is a species of its own, and the others may have softer PAW files.", "The reference was calculated at its measured structure.", "The remaining notes are on the crystal's structure and ground state.", "r²SCAN puts Cu's and Ag's filled d levels too high, so such a compound's gap is typically 0.6 to 1.1 eV too narrow, and can close."], "values": {"binding_energy_from_the_valence_band_top_eV": 932.33, "binding_energy_shift_eV": -0.37, "initial_state_part_eV": -1.04, "screening_part_eV": 0.67, "counted_from": "the valence band's top", "reference_counted_from": "the Fermi level"}, "structure": {"cell": {"a": 5.53, "c": 10.172}, "sites": [["Ag", "2a", 0, 0, 0], ["Cu", "4d", 0, 0.5, 0.25], ["As", "2b", 0, 0, 0.5], ["S", "8i", 0.2265, 0.2265, 0.3661]], "relaxed_in": "r²SCAN", "starting_structure": "a calculated one from the Alexandria database"}, "ground_state": {"method": "r²SCAN", "program": "our DFT code", "energy_above_hull_meV_per_atom": 21, "magnetic_order": "none"}, "run_times": {"this_property": ["Our DFT code, r²SCAN DFPT permittivity and Born charges with their ground state (8 atoms, 200 k-points, further k-points of its own for the field's response): 39 s on 16 vCPUs (AMD EPYC).", "pydefect, image-charge correction: 2 s on 4 vCPUs (AMD EPYC).", "Its runs, timed or not, include those on its reference."]}}